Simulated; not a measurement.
{"formula": "RbHgSiTe3", "space_group": "C2/m", "property": "electric field gradients and quadrupole couplings", "method": {"name": "r²SCAN+rVV10", "program": "dft", "known_error": "These runs use's own PAW data, which differ from the ground state's."}, "notes": ["The gradients are for atoms at rest. Vzz is the tensor's principal value of largest size. A coupling is the size of eQVzz/h, for the isotope's tabulated quadrupole moment Q (Stone, IAEA, INDC(NDS)-0833, 2021). A site's number counts its element's sites in the structure's order.", "Spin–orbit coupling is left out, which can move the gradients at and beside Hg and Te. In our tests it moved some heavy elements' by next to nothing, and Bi's in Bi₂Se₃ by over half.", "We haven't compared a gradient at Hg with measurement, so the known error doesn't cover it.", "The remaining notes are on the crystal's structure and ground state.", "Without spin–orbit coupling, a narrow gap in r²SCAN+rVV10 of a compound of Sb, Te, Hg or Tl can be too wide as well as too narrow."], "values": {"sites": {"Rb": {"Vzz_1e21_V_per_m2": 2.27, "asymmetry": 0.51, "isotope": "87Rb", "quadrupole_coupling_size_MHz": 7.33, "highest_NQR_line_MHz": 3.82}, "Hg": {"Vzz_1e21_V_per_m2": -46.6, "asymmetry": 0.21, "Vzz_axis": "towards a neighbouring Te", "isotope": "201Hg", "quadrupole_coupling_size_MHz": 436, "highest_NQR_line_MHz": 220}, "Si": {"Vzz_1e21_V_per_m2": -2.92, "asymmetry": 0.13}, "Te1": {"Vzz_1e21_V_per_m2": 41.9, "asymmetry": 0.57}, "Te2": {"Vzz_1e21_V_per_m2": -55.4, "asymmetry": 0.43}}}, "structure": {"cell": {"a": 12.789, "b": 8.188, "c": 8.369, "beta": 105.75}, "sites": [["Rb", "4i", 0.1547, 0, 0.7295], ["Hg", "4g", 0, 0.2735, 0], ["Si", "4i", 0.4917, 0, 0.636], ["Te", "4i", 0.3321, 0, 0.1479], ["Te", "8j", 0.112, 0.2453, 0.3249]], "relaxed_in": "r²SCAN+rVV10", "starting_structure": "a calculated one from the Alexandria database"}, "ground_state": {"method": "r²SCAN+rVV10", "program": "dft", "energy_above_hull_meV_per_atom": 33, "magnetic_order": "none"}, "run_times": {"this_property": ["r²SCAN+rVV10 single point with electric field gradients (12 atoms, 100 k-points): 45 s on 4 vCPUs (Intel Xeon)."]}}